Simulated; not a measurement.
{"formula": "C16H16BFeP", "space_group": "P-1", "property": "Bader charges", "method": {"name": "r²SCAN+rVV10, with Bader's analysis of the density", "program": "our DFT code", "known_error": "In our tests on over 100 crystals, our DFT code's and VASP's mean charges of an element differed by 0.01 e in the median, and by about 0.3 e at most, in perchlorates, where our DFT code's match a calculation with all the electrons."}, "notes": ["Sites are numbered by element in the order of the structure's list, and are given only where an element's atoms differ by 0.05 e or more.", "A Bader charge is not an oxidation state: in a salt it's usually smaller, and in an alloy it also counts how the atoms share the space.", "Our own script averages the atoms' charges, and gives any maximum of the density on a bond between two like atoms of a non-metal or metalloid to those atoms.", "The remaining notes are on the crystal's structure and ground state.", "In a crystal of molecules, the gap in r²SCAN+rVV10 was typically 35 to 45% narrower than by G₀W₀ in our tests."], "structure": {"cell": {"a": 7.289, "b": 8.89, "c": 11.731, "alpha": 73.05, "beta": 83.58, "gamma": 67.27}, "sites": [["Fe", "2i", 0.1051, 0.2173, 0.1634], ["B", "2i", 0.2642, 0.723, 0.1636], ["C", "2i", 0.0597, 0.1454, 0.3392], ["C", "2i", 0.0612, 0.0227, 0.2803], ["C", "2i", 0.097, 0.6974, 0.7107], ["C", "2i", 0.0993, 0.8901, 0.8061], ["C", "2i", 0.1944, 0.7195, 0.8002], ["C", "2i", 0.2023, 0.3154, 0.9957], ["C", "2i", 0.1988, 0.2944, 0.576], ["C", "2i", 0.24, 0.1398, 0.0201], ["C", "2i", 0.2597, 0.3553, 0.461], ["C", "2i", 0.2977, 0.3387, 0.0854], ["C", "2i", 0.3344, 0.2204, 0.6695], ["C", "2i", 0.3602, 0.0502, 0.1268], ["C", "2i", 0.3945, 0.1772, 0.1664], ["C", "2i", 0.4066, 0.7362, 0.4685], ["C", "2i", 0.4566, 0.3403, 0.4388], ["C", "2i", 0.4674, 0.7955, 0.3527], ["P", "2i", 0.2944, 0.8823, 0.2311], ["H", "2i", 0.046, 0.3039, 0.5937], ["H", "2i", 0.1143, 0.4144, 0.9226], ["H", "2i", 0.1375, 0.5817, 0.6843], ["H", "2i", 0.1336, 0.9426, 0.8693], ["H", "2i", 0.1648, 0.1221, 0.4063], ["H", "2i", 0.1612, 0.8034, 0.0757], ["H", "2i", 0.155, 0.4143, 0.3876], ["H", "2i", 0.1794, 0.0831, 0.972], ["H", "2i", 0.1846, 0.644, 0.2405], ["H", "2i", 0.2525, 0.7496, 0.4861], ["H", "2i", 0.296, 0.4581, 0.0918], ["H", "2i", 0.2865, 0.1743, 0.7593], ["H", "2i", 0.3189, 0.6236, 0.8542], ["H", "2i", 0.4316, 0.6378, 0.1404], ["H", "2i", 0.4738, 0.1536, 0.2462], ["H", "2i", 0.498, 0.6104, 0.6509]], "relaxed_in": "r²SCAN+rVV10", "starting_structure": "a measured one from the Crystallography Open Database"}, "values": {"mean_charges_e": {"Fe": 0.83, "B": 1.72, "C": -0.22, "P": 1.71, "H": -0.05}, "charges_of_unlike_sites_e": {"C1": -0.15, "C2": -0.73, "C3": -0.15, "C4": -0.15, "C5": -0.14, "C6": -0.13, "C7": -0.04, "C8": -0.14, "C9": -0.05, "C10": -0.14, "C11": -0.04, "C12": -0.74, "C13": -0.15, "C14": -0.03, "C15": -0.03, "C16": -0.7, "H1": 0.06, "H2": 0.1, "H3": 0.08, "H4": 0.09, "H5": 0.09, "H6": -0.6, "H7": 0.06, "H8": 0.08, "H9": -0.6, "H10": 0.06, "H11": 0.11, "H12": 0.06, "H13": 0.1, "H14": -0.6, "H15": 0.09, "H16": 0.07}, "mean_basin_volumes_Å3": {"Fe": 10.4, "B": 4.1, "C": 11.4, "P": 10.6, "H": 7.6}}, "ground_state": {"method": "r²SCAN+rVV10", "program": "our DFT code", "energy_above_hull_meV_per_atom": 235, "magnetic_order": "none"}, "run_times": {"this_property": ["Our DFT code, r²SCAN+rVV10 single point with Bader charges (70 atoms, 60 k-points): 53 s on 16 vCPUs (AMD EPYC)."]}}